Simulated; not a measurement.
{"formula": "CsBrF6", "space_group": "R-3", "property": "spin–orbit splittings at the band edges", "method": {"name": "r²SCAN with spin–orbit coupling", "program": "dft", "known_error": "In our tests on 11 semiconductors with no atom heavier than tellurium, r²SCAN's split-off energies were typically 5% under the measured ones (in Carrier and Wei, arXiv:cond-mat/0403409), while its gaps are usually too narrow, and its spin splittings have had only one test against measurement (Sakano et al., arXiv:1205.3005)."}, "notes": ["The bands, and so the gap, were made self-consistent with spin–orbit coupling, with no atom moved.", "The crystal has an inversion, which with time reversal keeps every level twofold, so no band's spins are split.", "Coordinates of k are in the reciprocal axes of the conventional cell.", "The remaining notes are on the crystal's structure and ground state.", "The gap of a halide in r²SCAN is typically 25 to 35% too narrow, by our tests."], "structure": {"cell": {"a": 7.886, "c": 8.006}, "sites": [["Cs", "3a", 0, 0, 0], ["Br", "3b", 0, 0, 0.5], ["F", "18f", 0.0521, 0.2139, 0.6377]], "relaxed_in": "r²SCAN", "starting_structure": "a measured one from the Crystallography Open Database"}, "values": {"r²SCAN_gap_without_the_coupling_eV": 4.33, "r²SCAN_gap_with_the_coupling_eV": 4.12, "valence_top_at": "zone-boundary point k = (0.5, 0, 0.5)", "conduction_bottom_at": "zone-boundary point k = (0.5, 0, 0.5)", "valence_spin_splitting_meV": 0, "valence_spin_splitting_coefficient_α_eV_Å": 0, "conduction_split_off_energy_eV": 0.44, "conduction_spin_splitting_meV": 0, "conduction_spin_splitting_coefficient_α_eV_Å": 0}, "ground_state": {"method": "r²SCAN", "program": "dft", "energy_above_hull_meV_per_atom": 0, "magnetic_order": "none"}, "notes_on_the_results": {"notes": ["Without the coupling, the conduction edge at the zone-boundary point k = (0.5, 0, 0.5) has three levels within 273 meV. With it, the second pair of levels there lies 383 meV higher than the first, and the third 573 meV higher. That fits one threefold level which the crystal field has split, with a split-off energy of 439 meV, though the levels' orbitals weren't examined.", "Without the coupling, the valence edge isn't a threefold level that lies clear of the other bands, so it gets no split-off energy."]}, "run_times": {"this_property": ["r²SCAN+SOC single point with band energies (8 atoms, 81 k-points, with a search for the band edges over many further k-points): 6 s on 16 vCPUs (AMD EPYC)."]}}